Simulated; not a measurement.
{"formula": "BaCu2GeS4", "space_group": "P3_121", "property": "lattice thermal conductivity", "of": {"temperature_K": 300}, "method": {"name": "the phonons' Boltzmann equation with three-phonon, four-phonon and isotope scattering, and wave-like tunnelling between branches, on forces from r²SCAN", "program": "The DFT code, phono3py 4.13 and FourPhonon 1.3, with our own scripts for the force constants", "known_error": "In our test of r²SCAN near 300 K on 7 crystals with such strongly damped phonons, it was typically a factor of 1.4 from the measured value, and mostly too low."}, "notes": ["The conductivity is a mean over directions, for the perfect lattice as it is at 0 K, whether or not that survives to this temperature.", "The force constants were fitted to the forces in 58 randomly displaced supercells, with Born charges found by perturbation theory with r²SCAN.", "The strongest bonds set the cubic forces' share, which says little of a loosely held atom.", "The carriers' medians are weighted by the heat that each mode carries, and that of the free path needn't be the product of the other two. These medians follow whichever modes still carry the heat, so more scattering can raise them.", "Branches are counted from the lowest at each wavevector.", "The phonons' mesh has 243 wavevectors, and a listed mode's share of the heat is that of all its equivalent wavevectors together. The modes nearest Γ also stand for the longer waves that the mesh misses, so their shares, and those of the lowest frequencies, depend on the mesh.", "Tunnelling between branches is in the conductivity, and is left out of the shares of the heat and of the medians.", "The grains' walls are taken to scatter every phonon. The values by axis within one grain have the bulk crystal's tunnelling.", "An element's sites are numbered in the order in which the structure lists them.", "Wavevectors q are in the reciprocal axes of the conventional cell.", "The remaining notes are on the crystal's structure and ground state.", "A measured crystal that otherwise matches it is reported with a distortion to a lower symmetry, which the calculated one lacks.", "r²SCAN puts Cu's and Ag's filled d levels too high, so such a compound's gap is typically 0.6 to 1.1 eV too narrow, and can close."], "caution": "Some of these results are doubtful; see the notes after them.", "structure": {"cell": {"a": 6.229, "c": 15.446}, "sites": [["Ba", "3a", 0.4318, 0, "1/3"], ["Cu", "6c", 0.0684, 0.4218, 0.4221], ["Ge", "3b", 0.2886, 0, "5/6"], ["S", "6c", 0.0461, 0.5306, 0.0528], ["S", "6c", 0.0944, 0.7632, 0.498]], "relaxed_in": "r²SCAN", "starting_structure": "a measured one from the Crystallography Open Database"}, "values": {"conductivity_W_per_m_K": 1.8, "conductivity_by_axis_W_per_m_K": {"a": 1.9, "b": 1.9, "c": 1.7}, "isotopically_pure_conductivity_W_per_m_K": 1.8, "conductivity_in_100_nm_grains_W_per_m_K": 1.1, "conductivity_by_axis_within_one_100_nm_grain_W_per_m_K": {"a": 1.2, "b": 1.2, "c": 1.1}, "frequency_below_which_heat_is_carried_in_100_nm_grains_cm-1": {"50%": 40, "90%": 62}, "percent_of_heat_by_the_lowest_three_branches_in_100_nm_grains": 69, "lattice_thermal_diffusivity_mm2_per_s": 1.0, "isochoric_heat_capacity_MJ_per_m3_K": 1.76, "heat_carriers": {"median_free_path_nm": 58, "median_speed_km_per_s": 2.5, "median_lifetime_ps": 17, "percent_of_heat_capacity_that_carries_half_the_heat": 0.29}, "frequency_below_which_heat_is_carried_cm-1": {"50%": 34, "90%": 56}, "percent_of_heat_by_frequency_cm-1": {"0 to 20": 17, "20 to 30": 15, "30 to 40": 29, "40 to 50": 23, "50 to 60": 7, "60 to 70": 4, "over 70": 4}, "percent_of_heat_by_branch": {"1": 29, "2": 26, "3": 19, "4": 7, "5": 13, "6": 1, "7 to 72": 4}, "modes_that_carry_the_most_heat": [{"branch": 3, "at": "q = (1/9, 0, 0)", "equivalent_wavevectors": 6, "frequency_cm-1": 33, "speed_km_per_s": 4.6, "lifetime_ps": 29, "percent_of_heat": 12.7}, {"branch": 1, "at": "q = (1/9, 0, 0)", "equivalent_wavevectors": 6, "frequency_cm-1": 18, "speed_km_per_s": 2.7, "lifetime_ps": 56, "percent_of_heat": 8.2}, {"branch": 2, "at": "q = (1/9, 0, 0)", "equivalent_wavevectors": 6, "frequency_cm-1": 19, "speed_km_per_s": 2.6, "lifetime_ps": 46, "percent_of_heat": 6.3}, {"branch": 5, "at": "q = (1/9, 0, 1/3)", "equivalent_wavevectors": 6, "frequency_cm-1": 47, "speed_km_per_s": 4.2, "lifetime_ps": 17, "percent_of_heat": 5.9}, {"branch": 5, "at": "q = (0, 1/9, 1/3)", "equivalent_wavevectors": 6, "frequency_cm-1": 47, "speed_km_per_s": 4.2, "lifetime_ps": 15, "percent_of_heat": 5.1}, {"branch": 1, "at": "q = (0, 1/9, 1/3)", "equivalent_wavevectors": 6, "frequency_cm-1": 26, "speed_km_per_s": 2.5, "lifetime_ps": 29, "percent_of_heat": 3.5}, {"branch": 2, "at": "q = (0, 0, 1/3)", "equivalent_wavevectors": 2, "frequency_cm-1": 20, "speed_km_per_s": 2.6, "lifetime_ps": 55, "percent_of_heat": 3.4}, {"branch": 2, "at": "q = (1/9, 0, 1/3)", "equivalent_wavevectors": 6, "frequency_cm-1": 27, "speed_km_per_s": 2.5, "lifetime_ps": 26, "percent_of_heat": 3.1}], "heat_capacity_weighted_anharmonic_linewidth_percent_of_frequency": 4.6, "cubic_forces_at_classical_thermal_displacements_percent_of_harmonic": 21, "four_phonon_percent_of_heat_carrying_phonons_scattering": 8, "tunnelling_percent_of_conductivity": 11}, "ground_state": {"method": "r²SCAN", "program": "dft", "energy_above_hull_meV_per_atom": 0, "magnetic_order": "none"}, "notes_on_the_results": {"notes": ["The conductivity would be 8% higher without four-phonon scattering, and unchanged in the relaxation-time approximation.", "Our own correction for the longest sound waves, which phono3py's mesh samples poorly, gives 21% of the conductivity.", "Tunnelling isn't calculated again for the mean values without four-phonon scattering, with one isotope of each element and in grains, but is held at 0.19 W/(m K).", "By the fitted force constants, the lowest optical mode at Γ is 48 cm⁻¹, moving the atoms mostly perpendicular to c, with 50% of its kinetic energy on Ba, 26% on Cu and 16% on S; and the lowest mode of the waves that double the cell, at A, is 27 cm⁻¹, moving the atoms mostly perpendicular to c, with 33% of its kinetic energy on Ba, 29% on Cu, 25% on S (13% on S1 and 12% on S2) and 13% on Ge. Under 40 cm⁻¹ the fit can be off by tens of cm⁻¹, and can hide a weak instability.", "At 300 K its phonons are strongly damped. Heat then also shifts their frequencies, which is left out, and can change the value by a third or more.", "A separate calculation of its harmonic spectrum, by frozen waves, found no imaginary mode at its own wavevectors.", "The remaining notes are on the crystal's structure and ground state.", "The crystal's relaxation began in space group P3_1 with 24 atoms in the primitive cell, and ended within 0.03 Å of the higher symmetry of space group P3_121."]}, "run_times": {"this_property": ["Drawing of randomly displaced supercells: 2 s on 4 vCPUs (AMD EPYC).", "r²SCAN single point, 45 runs: from 31 s (72 atoms, 3 k-points) to 3.0 min (120 atoms, 6 k-points) on 4 vCPUs, summing to 46 min.", "r²SCAN single point, 15 runs: from 9 s (72 atoms, 3 k-points) to 94 s (120 atoms, 12 k-points) on 16 vCPUs, summing to 6.5 min.", "r²SCAN single point, 2 runs: 4 s (72 atoms, 16 k-points) and 4 s (120 atoms, 12 k-points) on one H100 GPU.", "r²SCAN DFPT permittivity and Born charges with their ground state (24 atoms, 50 k-points, further k-points of its own for the field's response): 6 s on one H100 GPU.", "phono3py and FourPhonon, phonon Boltzmann transport with three-phonon scattering and randomly sampled four-phonon processes, after a fit of force constants to given forces (24 atoms, 243 three-phonon q-points): 3.3 min on 16 vCPUs (Intel Xeon).", "Together these used 5.6 vCPU-hours and 14 s of an H100."]}}